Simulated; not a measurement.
{"material": "amorphous Zn₀.₆Hf₀.₄O₁.₄ on Si", "family": "amorphous insulators on silicon, germanium and other cubic channels", "design": {"channel": "Si", "host": "Zn", "guest": "Hf", "share": 0.4, "nitrogen": 0}, "what": "one periodic stack of amorphous Zn₀.₆Hf₀.₄O₁.₄ and Si(001), with two interfaces", "formula": "Hf22Zn33O93Si88", "method": "A stack is periodic, with two abrupt interfaces on Si(001), and has no native oxide, interlayer, hydrogen or fixed charge. The insulator has just enough extra anions to take the electrons of the faces' cut bonds. The insulator was melted and quenched between the faces by the learned potential PET-MAD, with every mass set to 25 u, under restraints that keep the channel whole, its back bonds free of anions, the anions apart and the film unpolarised. Then r²SCAN relaxed it for up to about eight steps at one k-point, with the channel's inner planes held, and lined up the two sides by the potentials at their atoms. The insulator's edges are medians over 6 cells of the glass alone, which PET-MAD quenched and r²SCAN relaxed. They are from PBE0 with 1/ε∞ of exact exchange, in one snapshot of PET-MAD's zero-point and 300 K vibrations. The channel's edges are HSE06's at r²SCAN's lattice, with the valence edge raised as spin–orbit coupling raises r²SCAN's. The code is our DFT code, but for the channel's lattice and spin–orbit shift and the glass's ε∞, which are VASP's.", "check_against_measurements": {"summary": "This method failed its check, against internal photoemission from one group on 12 channels and photoemission from seven groups on silicon. Between channels, a change in the insulator's conduction edge over the channel's valence edge was 0.68 eV off (root mean square), where 0.5 was allowed and predicting no change gives 0.70. A change of insulator was 0.69 eV off for electrons, against 0.64, and 0.87 for holes, against 0.92. Without silica, both were about twice as far off as predicting no change. Against internal photoemission, the conduction edges of insulators other than silica lay 0.5 eV too low on silicon, on average, and 0.5 eV too high on germanium. Barriers for holes were 0.7 eV too high on average, and Al₂O₃'s and HfO₂'s on silicon 0.9 to 2.3 eV too high. Nine of the alloy channels weren't compared, SiGe among them. The channel's gap, which the barrier for electrons subtracts, is unchecked, as are the density, the permittivity and the bonds.", "properties": {}}, "caveats": ["The potential feels no long-range field, and it sets where the ions near the interface end up, and so the interface's dipole. Melting eight pairs again in r²SCAN moved their mean barriers by up to 0.7 eV, and the standard errors leave that out.", "A stack has a gap if r²SCAN gives it over 0.3 eV at its one k-point. The others are averaged in, and the mean is unsound if they are the majority.", "By our own rule, a cell is partly crystallised if its cations' strongest Bragg peak is over half a perfect crystal's. Glassy ones have 0.15 to 0.4 of it, and some lie between.", "The hybrid's gaps of these glasses can miss those of real films by about 2 eV either way. Silica's is 9.9 eV against a measured 8.9 (Afanas'ev and Stesmans, 2000)."], "this_stack": {"electron_barrier_ev": 0.459, "hole_barrier_ev": 3.043, "r2scan_gap_at_one_k_point_ev": 0.928}, "mean_of_all_stacks": {"electron_barrier_ev": 0.155, "hole_barrier_ev": 3.345, "percent_with_a_gap": 100.0}, "partly_crystallised": false, "strongest_bragg_peak_of_the_cations": 0.238, "mean_atom_of_the_channel_faces": {"bonds_to_insulator_anions": 2.062, "bonds_to_insulator_cations": 0.062, "bonds_along_the_face": 0.0, "share_with_under_four_bonds": 0.0}, "largest_force_left_ev_angstrom": 0.224, "quench_ps": 14.4, "structure_from_learned_potential": {"lattice_angstrom": [[10.88, 0.0, 0.0], [0.0, 10.88, 0.0], [0.0, 0.0, 31.94]], "sites_fractional": [["Si", 0.9788, 0.9886, 0.4251], ["Si", 0.2708, 0.2876, 0.4328], ["Si", 0.0344, 0.5205, 0.4336], ["Si", 0.2458, 0.725, 0.4295], ["Si", 0.5278, 0.0245, 0.4303], ["Si", 0.7371, 0.227, 0.4226], ["Si", 0.4815, 0.4844, 0.4211], ["Si", 0.7678, 0.7864, 0.4342], ["Si", 0.1285, 0.3815, 0.385], ["Si", 0.3733, 0.1296, 0.3904], ["Si", 0.13, 0.8727, 0.3884], ["Si", 0.371, 0.6232, 0.3801], ["Si", 0.627, 0.3726, 0.3827], ["Si", 0.8738, 0.1205, 0.3793], ["Si", 0.6269, 0.8786, 0.3855], ["Si", 0.8779, 0.6291, 0.3926], ["Si", 0.0033, 0.2531, 0.3416], ["Si", 0.2513, 0.002, 0.3446], ["Si", 0.0, 0.7501, 0.3442], ["Si", 0.2482, 0.4983, 0.3389], ["Si", 0.4971, 0.2474, 0.3419], ["Si", 0.7471, 0.9968, 0.3391], ["Si", 0.502, 0.7522, 0.3416], ["Si", 0.7552, 0.5055, 0.344], ["Si", 0.125, 0.125, 0.298], ["Si", 0.375, 0.375, 0.298], ["Si", 0.125, 0.625, 0.298], ["Si", 0.375, 0.875, 0.298], ["Si", 0.625, 0.125, 0.298], ["Si", 0.875, 0.375, 0.298], ["Si", 0.625, 0.625, 0.298], ["Si", 0.875, 0.875, 0.298], ["Si", 0.0, 0.0, 0.2555], ["Si", 0.25, 0.25, 0.2555], ["Si", 0.0, 0.5, 0.2555], ["Si", 0.25, 0.75, 0.2555], ["Si", 0.5, 0.0, 0.2555], ["Si", 0.75, 0.25, 0.2555], ["Si", 0.5, 0.5, 0.2555], ["Si", 0.75, 0.75, 0.2555], ["Si", 0.125, 0.375, 0.2129], ["Si", 0.375, 0.125, 0.2129], ["Si", 0.125, 0.875, 0.2129], ["Si", 0.375, 0.625, 0.2129], ["Si", 0.625, 0.375, 0.2129], ["Si", 0.875, 0.125, 0.2129], ["Si", 0.625, 0.875, 0.2129], ["Si", 0.875, 0.625, 0.2129], ["Si", 0.0, 0.25, 0.1703], ["Si", 0.25, 0.0, 0.1703], ["Si", 0.0, 0.75, 0.1703], ["Si", 0.25, 0.5, 0.1703], ["Si", 0.5, 0.25, 0.1703], ["Si", 0.75, 0.0, 0.1703], ["Si", 0.5, 0.75, 0.1703], ["Si", 0.75, 0.5, 0.1703], ["Si", 0.125, 0.125, 0.1277], ["Si", 0.375, 0.375, 0.1277], ["Si", 0.125, 0.625, 0.1277], ["Si", 0.375, 0.875, 0.1277], ["Si", 0.625, 0.125, 0.1277], ["Si", 0.875, 0.375, 0.1277], ["Si", 0.625, 0.625, 0.1277], ["Si", 0.875, 0.875, 0.1277], ["Si", 0.0018, 0.9984, 0.0861], ["Si", 0.2523, 0.2505, 0.0812], ["Si", 0.9987, 0.5002, 0.0833], ["Si", 0.2509, 0.7501, 0.0862], ["Si", 0.5051, 0.9956, 0.0837], ["Si", 0.7561, 0.2482, 0.0837], ["Si", 0.5071, 0.4907, 0.0868], ["Si", 0.7541, 0.7498, 0.0839], ["Si", 0.1306, 0.3875, 0.039], ["Si", 0.3893, 0.117, 0.0365], ["Si", 0.1218, 0.8699, 0.0438], ["Si", 0.3807, 0.6202, 0.0497], ["Si", 0.6354, 0.3777, 0.0407], ["Si", 0.8865, 0.123, 0.0416], ["Si", 0.6384, 0.8795, 0.0396], ["Si", 0.8782, 0.6275, 0.039], ["Si", 0.0244, 0.2394, 0.9995], ["Si", 0.2106, 0.0116, 0.9987], ["Si", 0.9921, 0.7667, 0.9955], ["Si", 0.283, 0.4996, 0.9997], ["Si", 0.5533, 0.221, 0.9988], ["Si", 0.7822, 0.9911, 0.9944], ["Si", 0.5107, 0.732, 0.008], ["Si", 0.7228, 0.5356, 0.9968], ["O", 0.8571, 0.071, 0.7086], ["Zn", 0.7845, 0.0807, 0.5781], ["Hf", 0.8981, 0.8935, 0.7394], ["O", 0.063, 0.2154, 0.8211], ["Hf", 0.6345, 0.6886, 0.7815], ["O", 0.4628, 0.6393, 0.538], ["O", 0.5444, 0.967, 0.9276], ["O", 0.0153, 0.0267, 0.8936], ["Zn", 0.1821, 0.0699, 0.9092], ["O", 0.5312, 0.4836, 0.6184], ["O", 0.2885, 0.203, 0.8993], ["O", 0.4334, 0.3783, 0.5441], ["O", 0.1421, 0.9938, 0.6312], ["O", 0.5466, 0.1748, 0.8646], ["Hf", 0.609, 0.4384, 0.6778], ["Zn", 0.0091, 0.2666, 0.4795], ["O", 0.4136, 0.792, 0.9741], ["O", 0.4081, 0.0302, 0.6644], ["Zn", 0.7352, 0.8038, 0.5397], ["Zn", 0.3661, 0.3203, 0.9358], ["O", 0.0208, 0.0748, 0.4652], ["O", 0.802, 0.6063, 0.7893], ["Zn", 0.2493, 0.3285, 0.5336], ["O", 0.8854, 0.8692, 0.9874], ["O", 0.3918, 0.2842, 0.6275], ["O", 0.9292, 0.1793, 0.6382], ["O", 0.6634, 0.1187, 0.9878], ["Zn", 0.0225, 0.0486, 0.8321], ["Hf", 0.2917, 0.7348, 0.9228], ["O", 0.7772, 0.3467, 0.7041], ["Hf", 0.2162, 0.8191, 0.6356], ["O", 0.8853, 0.0076, 0.7943], ["O", 0.6786, 0.4162, 0.5476], ["O", 0.9795, 0.5554, 0.711], ["O", 0.9412, 0.4431, 0.5955], ["O", 0.3633, 0.3787, 0.99], ["Zn", 0.8345, 0.3952, 0.9122], ["Zn", 0.5577, 0.4951, 0.5127], ["Zn", 0.7709, 0.2868, 0.5184], ["Zn", 0.6839, 0.7313, 0.6668], ["O", 0.5686, 0.0213, 0.7477], ["O", 0.6909, 0.7676, 0.4786], ["Hf", 0.768, 0.5047, 0.5961], ["O", 0.3843, 0.3853, 0.4425], ["Zn", 0.4254, 0.9724, 0.9702], ["Zn", 0.8995, 0.1891, 0.768], ["O", 0.0135, 0.7791, 0.7691], ["Zn", 0.9239, 0.1523, 0.92], ["O", 0.5121, 0.7472, 0.7375], ["O", 0.5561, 0.8413, 0.6618], ["O", 0.067, 0.728, 0.9527], ["O", 0.9557, 0.4883, 0.876], ["O", 0.7205, 0.1826, 0.7903], ["Hf", 0.3846, 0.5381, 0.5827], ["O", 0.8442, 0.9416, 0.5499], ["Zn", 0.5078, 0.7461, 0.4735], ["Zn", 0.539, 0.1961, 0.7539], ["O", 0.7077, 0.9667, 0.8667], ["O", 0.4533, 0.1166, 0.5795], ["O", 0.3164, 0.9135, 0.7591], ["O", 0.3356, 0.7673, 0.4668], ["O", 0.0735, 0.698, 0.6283], ["O", 0.2416, 0.6359, 0.7641], ["Zn", 0.8233, 0.6032, 0.8497], ["Zn", 0.4852, 0.4548, 0.7637], ["O", 0.655, 0.1728, 0.5464], ["O", 0.4661, 0.6847, 0.9023], ["Zn", 0.9538, 0.6858, 0.6705], ["Hf", 0.1976, 0.2444, 0.7732], ["O", 0.1268, 0.1301, 0.9842], ["O", 0.2928, 0.7869, 0.6908], ["O", 0.2576, 0.3833, 0.816], ["O", 0.9227, 0.7491, 0.8722], ["Zn", 0.032, 0.7865, 0.8273], ["O", 0.4989, 0.9639, 0.4761], ["O", 0.9163, 0.3722, 0.7813], ["O", 0.6981, 0.4573, 0.8612], ["O", 0.425, 0.4192, 0.8859], ["O", 0.1382, 0.6274, 0.445], ["O", 0.3545, 0.8774, 0.8791], ["O", 0.5101, 0.3193, 0.7993], ["Zn", 0.5525, 0.0415, 0.5254], ["Zn", 0.008, 0.2703, 0.5878], ["Zn", 0.4135, 0.797, 0.5586], ["O", 0.2673, 0.5818, 0.9574], ["Zn", 0.8689, 0.9034, 0.8974], ["O", 0.5756, 0.8876, 0.5622], ["O", 0.5442, 0.5631, 0.4591], ["Hf", 0.6868, 0.0023, 0.8024], ["O", 0.8174, 0.2748, 0.4618], ["Zn", 0.3727, 0.6448, 0.7199], ["O", 0.4781, 0.5826, 0.809], ["Zn", 0.6774, 0.2923, 0.8358], ["O", 0.3236, 0.6871, 0.6096], ["O", 0.0015, 0.4436, 0.4747], ["O", 0.1474, 0.9196, 0.8287], ["O", 0.2101, 0.377, 0.7277], ["O", 0.6445, 0.5295, 0.7376], ["Hf", 0.4526, 0.9164, 0.7145], ["O", 0.7842, 0.233, 0.8921], ["O", 0.4279, 0.4777, 0.7033], ["O", 0.1757, 0.2118, 0.5736], ["O", 0.3039, 0.1311, 0.8163], ["O", 0.2038, 0.6548, 0.8723], ["Zn", 0.1731, 0.8139, 0.7426], ["O", 0.5158, 0.9115, 0.82], ["Hf", 0.0509, 0.0884, 0.6798], ["O", 0.6929, 0.3244, 0.6272], ["O", 0.6322, 0.131, 0.4412], ["O", 0.6093, 0.6336, 0.9882], ["Hf", 0.5424, 0.2874, 0.5856], ["O", 0.6488, 0.7081, 0.849], ["Zn", 0.0788, 0.5519, 0.5938], ["O", 0.6798, 0.0704, 0.6297], ["O", 0.7669, 0.6653, 0.5737], ["O", 0.7988, 0.018, 0.9414], ["Hf", 0.3883, 0.2693, 0.8489], ["O", 0.2156, 0.4784, 0.5686], ["O", 0.7312, 0.8445, 0.7721], ["Hf", 0.8385, 0.4851, 0.7425], ["O", 0.963, 0.2853, 0.9558], ["O", 0.9221, 0.2041, 0.539], ["Hf", 0.5269, 0.9703, 0.618], ["O", 0.8296, 0.7848, 0.6941], ["O", 0.7695, 0.5002, 0.9515], ["Hf", 0.3233, 0.9527, 0.8196], ["Hf", 0.6449, 0.1219, 0.9158], ["O", 0.2421, 0.9475, 0.9518], ["O", 0.2042, 0.2671, 0.4784], ["O", 0.3499, 0.1895, 0.7398], ["Hf", 0.5449, 0.8496, 0.8781], ["O", 0.5495, 0.269, 0.6969], ["O", 0.7409, 0.567, 0.6575], ["Zn", 0.9406, 0.0299, 0.5142], ["Zn", 0.9999, 0.3678, 0.8367], ["Hf", 0.281, 0.1178, 0.6122], ["O", 0.3359, 0.9182, 0.5949], ["Zn", 0.0395, 0.6287, 0.9023], ["Hf", 0.5405, 0.5483, 0.8671], ["O", 0.2, 0.198, 0.6652], ["O", 0.0662, 0.1604, 0.7387], ["Zn", 0.2654, 0.5643, 0.8213], ["O", 0.0564, 0.9145, 0.7031], ["Zn", 0.1331, 0.5298, 0.7348], ["Hf", 0.7685, 0.1907, 0.6691], ["O", 0.5287, 0.2433, 0.9481], ["O", 0.8774, 0.8889, 0.4453], ["Hf", 0.3451, 0.2974, 0.6902]]}, "structure_after_r2scan": {"lattice_angstrom": [[10.88, 0.0, 0.0], [0.0, 10.88, 0.0], [0.0, 0.0, 31.94]], "sites_fractional": [["Si", 0.9734, 0.9898, 0.4241], ["Si", 0.2656, 0.2857, 0.4309], ["Si", 0.0285, 0.5204, 0.43], ["Si", 0.2392, 0.7246, 0.4332], ["Si", 0.5247, 0.0194, 0.4232], ["Si", 0.7322, 0.2235, 0.423], ["Si", 0.476, 0.4856, 0.424], ["Si", 0.7646, 0.7847, 0.4291], ["Si", 0.1284, 0.3835, 0.3834], ["Si", 0.3693, 0.1308, 0.3886], ["Si", 0.1301, 0.8748, 0.3904], ["Si", 0.3692, 0.6268, 0.3827], ["Si", 0.6253, 0.3767, 0.3853], ["Si", 0.8728, 0.1243, 0.3787], ["Si", 0.6278, 0.878, 0.3807], ["Si", 0.876, 0.6298, 0.3905], ["Si", 0.0038, 0.2543, 0.3407], ["Si", 0.2497, 0.0007, 0.344], ["Si", 0.0014, 0.7514, 0.3442], ["Si", 0.2507, 0.5011, 0.3389], ["Si", 0.4981, 0.25, 0.3423], ["Si", 0.7498, 0.9995, 0.3375], ["Si", 0.4993, 0.7496, 0.3407], ["Si", 0.7536, 0.504, 0.3436], ["Si", 0.125, 0.125, 0.298], ["Si", 0.375, 0.375, 0.298], ["Si", 0.125, 0.625, 0.298], ["Si", 0.375, 0.875, 0.298], ["Si", 0.625, 0.125, 0.298], ["Si", 0.875, 0.375, 0.298], ["Si", 0.625, 0.625, 0.298], ["Si", 0.875, 0.875, 0.298], ["Si", 0.0, 0.0, 0.2555], ["Si", 0.25, 0.25, 0.2555], ["Si", 0.0, 0.5, 0.2555], ["Si", 0.25, 0.75, 0.2555], ["Si", 0.5, 0.0, 0.2555], ["Si", 0.75, 0.25, 0.2555], ["Si", 0.5, 0.5, 0.2555], ["Si", 0.75, 0.75, 0.2555], ["Si", 0.125, 0.375, 0.2129], ["Si", 0.375, 0.125, 0.2129], ["Si", 0.125, 0.875, 0.2129], ["Si", 0.375, 0.625, 0.2129], ["Si", 0.625, 0.375, 0.2129], ["Si", 0.875, 0.125, 0.2129], ["Si", 0.625, 0.875, 0.2129], ["Si", 0.875, 0.625, 0.2129], ["Si", 0.0, 0.25, 0.1703], ["Si", 0.25, 0.0, 0.1703], ["Si", 0.0, 0.75, 0.1703], ["Si", 0.25, 0.5, 0.1703], ["Si", 0.5, 0.25, 0.1703], ["Si", 0.75, 0.0, 0.1703], ["Si", 0.5, 0.75, 0.1703], ["Si", 0.75, 0.5, 0.1703], ["Si", 0.125, 0.125, 0.1277], ["Si", 0.375, 0.375, 0.1277], ["Si", 0.125, 0.625, 0.1277], ["Si", 0.375, 0.875, 0.1277], ["Si", 0.625, 0.125, 0.1277], ["Si", 0.875, 0.375, 0.1277], ["Si", 0.625, 0.625, 0.1277], ["Si", 0.875, 0.875, 0.1277], ["Si", 0.9976, 0.0007, 0.0861], ["Si", 0.2478, 0.2517, 0.0812], ["Si", 0.9962, 0.5007, 0.0833], ["Si", 0.2499, 0.7501, 0.0863], ["Si", 0.5017, 0.997, 0.0834], ["Si", 0.7522, 0.2505, 0.0833], ["Si", 0.5047, 0.4921, 0.0864], ["Si", 0.7511, 0.7514, 0.0839], ["Si", 0.1229, 0.3847, 0.0382], ["Si", 0.38, 0.1174, 0.0368], ["Si", 0.1155, 0.8675, 0.0447], ["Si", 0.3747, 0.6177, 0.0489], ["Si", 0.6292, 0.3774, 0.0392], ["Si", 0.877, 0.1211, 0.0411], ["Si", 0.6295, 0.877, 0.0392], ["Si", 0.8731, 0.6273, 0.0393], ["Si", 0.015, 0.2345, 0.9994], ["Si", 0.2002, 0.0075, 0.9993], ["Si", 0.9833, 0.7689, 0.9958], ["Si", 0.2729, 0.4984, 0.9993], ["Si", 0.5397, 0.2216, 0.9984], ["Si", 0.7705, 0.9884, 0.9944], ["Si", 0.5028, 0.7276, 0.0065], ["Si", 0.7188, 0.5368, 0.9963], ["O", 0.8238, 0.0429, 0.7058], ["Zn", 0.7384, 0.0803, 0.5776], ["Hf", 0.871, 0.8738, 0.7422], ["O", 0.0252, 0.2001, 0.8208], ["Hf", 0.6072, 0.6788, 0.7799], ["O", 0.4004, 0.6128, 0.5529], ["O", 0.5222, 0.9656, 0.9273], ["O", 0.9943, 0.0157, 0.8949], ["Zn", 0.1601, 0.0633, 0.9104], ["O", 0.512, 0.4678, 0.6181], ["O", 0.2655, 0.1965, 0.8998], ["O", 0.3882, 0.3611, 0.5464], ["O", 0.1119, 0.9814, 0.6316], ["O", 0.5236, 0.1806, 0.865], ["Hf", 0.5808, 0.4199, 0.6783], ["Zn", 0.0028, 0.2635, 0.4681], ["O", 0.4013, 0.7866, 0.9735], ["O", 0.367, 0.0177, 0.6607], ["Zn", 0.7017, 0.7883, 0.5359], ["Zn", 0.3465, 0.3151, 0.9352], ["O", 0.0015, 0.0761, 0.4661], ["O", 0.7716, 0.5946, 0.7883], ["Zn", 0.2106, 0.3226, 0.534], ["O", 0.8759, 0.8697, 0.9872], ["O", 0.3374, 0.3024, 0.6261], ["O", 0.8952, 0.1691, 0.641], ["O", 0.6501, 0.119, 0.9866], ["Zn", 0.9917, 0.0317, 0.833], ["Hf", 0.2648, 0.7379, 0.9244], ["O", 0.7416, 0.3255, 0.705], ["Hf", 0.1788, 0.7994, 0.6363], ["O", 0.856, 0.9985, 0.7936], ["O", 0.6327, 0.4071, 0.5471], ["O", 0.9446, 0.5374, 0.7076], ["O", 0.8916, 0.4344, 0.5949], ["O", 0.3575, 0.381, 0.9883], ["Zn", 0.8339, 0.3862, 0.916], ["Zn", 0.4911, 0.4927, 0.5191], ["Zn", 0.7303, 0.2843, 0.5194], ["Zn", 0.6314, 0.7187, 0.6802], ["O", 0.5415, 0.0185, 0.7458], ["O", 0.686, 0.7573, 0.472], ["Hf", 0.717, 0.499, 0.5956], ["O", 0.3785, 0.3818, 0.4422], ["Zn", 0.4159, 0.9673, 0.9736], ["Zn", 0.8785, 0.1891, 0.7762], ["O", 0.9897, 0.7643, 0.7735], ["Zn", 0.9031, 0.1415, 0.9206], ["O", 0.4942, 0.7334, 0.7305], ["O", 0.5194, 0.8366, 0.6594], ["O", 0.0554, 0.7313, 0.9518], ["O", 0.9391, 0.48, 0.8758], ["O", 0.7002, 0.1842, 0.7943], ["Hf", 0.3313, 0.5056, 0.597], ["O", 0.7536, 0.9572, 0.532], ["Zn", 0.5043, 0.7531, 0.4656], ["Zn", 0.4893, 0.185, 0.7527], ["O", 0.6837, 0.9639, 0.8662], ["O", 0.4031, 0.1068, 0.5849], ["O", 0.2979, 0.897, 0.7617], ["O", 0.3218, 0.7589, 0.4749], ["O", 0.0234, 0.6949, 0.6258], ["O", 0.2168, 0.6245, 0.7589], ["Zn", 0.8012, 0.5895, 0.8488], ["Zn", 0.4478, 0.4556, 0.7618], ["O", 0.5997, 0.1676, 0.5417], ["O", 0.4371, 0.6828, 0.9014], ["Zn", 0.8978, 0.6632, 0.6666], ["Hf", 0.1616, 0.2341, 0.7729], ["O", 0.1174, 0.1258, 0.9837], ["O", 0.2617, 0.7991, 0.6918], ["O", 0.2006, 0.3813, 0.8189], ["O", 0.8941, 0.7371, 0.8726], ["Zn", 0.0303, 0.762, 0.8322], ["O", 0.4938, 0.945, 0.4665], ["O", 0.9114, 0.3757, 0.7808], ["O", 0.667, 0.4578, 0.8602], ["O", 0.3924, 0.4173, 0.8835], ["O", 0.1302, 0.6257, 0.4452], ["O", 0.3285, 0.875, 0.8793], ["O", 0.4556, 0.3109, 0.7944], ["Zn", 0.5701, 0.0107, 0.5161], ["Zn", 0.962, 0.265, 0.5905], ["Zn", 0.3651, 0.7797, 0.5408], ["O", 0.2477, 0.5794, 0.957], ["Zn", 0.8427, 0.8927, 0.8961], ["O", 0.5247, 0.8698, 0.5536], ["O", 0.52, 0.5638, 0.4652], ["Hf", 0.6591, 0.0016, 0.8015], ["O", 0.8063, 0.2551, 0.4662], ["Zn", 0.3377, 0.6374, 0.7053], ["O", 0.4438, 0.5775, 0.8079], ["Zn", 0.6642, 0.2894, 0.8406], ["O", 0.2673, 0.6222, 0.6383], ["O", 0.9872, 0.4374, 0.469], ["O", 0.1217, 0.9127, 0.8291], ["O", 0.1814, 0.3694, 0.7292], ["O", 0.6147, 0.5136, 0.7377], ["Hf", 0.4193, 0.9125, 0.7114], ["O", 0.7654, 0.2316, 0.8945], ["O", 0.3993, 0.4668, 0.7014], ["O", 0.1275, 0.2063, 0.5728], ["O", 0.2721, 0.1287, 0.8163], ["O", 0.1702, 0.6619, 0.8699], ["Zn", 0.148, 0.8027, 0.745], ["O", 0.4881, 0.924, 0.8217], ["Hf", 0.0129, 0.0726, 0.6816], ["O", 0.659, 0.3016, 0.6271], ["O", 0.6272, 0.123, 0.4383], ["O", 0.6039, 0.633, 0.9855], ["Hf", 0.5042, 0.2714, 0.5849], ["O", 0.6137, 0.7061, 0.8463], ["Zn", 0.0298, 0.5434, 0.5941], ["O", 0.6386, 0.0511, 0.6262], ["O", 0.7308, 0.6557, 0.5702], ["O", 0.7773, 0.0091, 0.9409], ["Hf", 0.3628, 0.2639, 0.8486], ["O", 0.1674, 0.4689, 0.5696], ["O", 0.6977, 0.8381, 0.7735], ["Hf", 0.8103, 0.4682, 0.7421], ["O", 0.9528, 0.2766, 0.9551], ["O", 0.8588, 0.1844, 0.5487], ["Hf", 0.478, 0.9476, 0.6118], ["O", 0.7918, 0.7624, 0.6998], ["O", 0.7765, 0.5062, 0.9517], ["Hf", 0.2956, 0.9503, 0.8201], ["Hf", 0.6246, 0.1181, 0.9163], ["O", 0.2279, 0.9416, 0.9529], ["O", 0.1918, 0.262, 0.4751], ["O", 0.3042, 0.1676, 0.7371], ["Hf", 0.5186, 0.8486, 0.8775], ["O", 0.5053, 0.2535, 0.6946], ["O", 0.7066, 0.5595, 0.658], ["Zn", 0.8763, 0.0522, 0.5064], ["Zn", 0.0144, 0.3726, 0.8359], ["Hf", 0.2326, 0.1196, 0.6136], ["O", 0.3013, 0.8569, 0.593], ["Zn", 0.0107, 0.6225, 0.9046], ["Hf", 0.5089, 0.5478, 0.8662], ["O", 0.1583, 0.1928, 0.6659], ["O", 0.029, 0.1522, 0.7389], ["Zn", 0.2365, 0.5628, 0.8176], ["O", 0.0261, 0.8998, 0.7054], ["Zn", 0.0972, 0.5227, 0.7335], ["Hf", 0.7314, 0.166, 0.6691], ["O", 0.5116, 0.2419, 0.9478], ["O", 0.8706, 0.889, 0.4418], ["Hf", 0.3082, 0.2898, 0.6905]]}, "definitions": "The barrier for holes is the channel's valence edge less the insulator's, and that for electrons is the insulator's conduction edge less the channel's. By our own rule, the glass's valence edge passes over one filled level for every 20 anions, which in oxides usually puts it 0.2 to 0.7 eV under the highest, and with nitrogen can put it further. Its conduction edge passes over up to as many empty levels that are spread over fewer than ten atoms.", "run_times": ["r²SCAN and HSE06 on the channel's crystal in our DFT code (8 atoms): 26 s on 16 vCPUs (Intel Xeon).", "melt, quench and vibrations of the glass with PET-MAD, 6 runs (120 atoms): 1,424 to 3,411 s each on 4 vCPUs (AMD EPYC, Intel Xeon).", "r²SCAN relaxation of the glass in our DFT code, 6 runs (120 atoms): 256 to 557 s each on 16 vCPUs (AMD EPYC, Intel Xeon).", "levels of the glass in our DFT code, once with HSE06 and twice with dielectric-dependent PBE0, 6 runs (120 atoms): 662 to 1,218 s each on 16 vCPUs (AMD EPYC, Intel Xeon).", "melt and quench of the insulator on the channel with PET-MAD, 10 runs (236 atoms): 957 to 4,387 s each on 16 vCPUs (AMD EPYC, Intel Xeon).", "r²SCAN relaxation of the stack in our DFT code, 10 runs (236 atoms): 171 to 645 s each on 16 vCPUs (AMD EPYC, Intel Xeon)."]}